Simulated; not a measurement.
{"formula": "Zn3GaAlSe6", "space_group": "R3", "property": "band gap", "method": {"name": "HSE06, without phonons or spin–orbit coupling, but for the values that name the coupling", "program": "dft", "known_error": "In our tests on 150 semiconductors to which it gave 1 to 4 eV, HSE06 missed the measured gap by 0.3 eV on average, and was up to about 1 eV too narrow in ionic ones."}, "notes": ["In our tests on 16 gaps under 4 eV, HSE06 with the coupling was 0.2 eV narrower than measured on average, and it can be 1 eV narrower in an ionic crystal.", "Coordinates of k are in the reciprocal axes of the conventional cell."], "values": {"band_gap_eV": 2.58, "gap_type": "direct", "valence_top_at": "Γ", "conduction_bottom_at": "Γ", "least_direct_gap_eV": 2.58, "band_gap_with_spin_orbit_eV": 2.51}, "structure": {"cell": {"a": 6.867, "c": 19.354}, "sites": [["Zn", "9b", 0.0057, 0.3154, 0], ["Ga", "3a", 0, 0, 0.1647], ["Al", "3a", 0, 0, 0.5006], ["Se", "3a", 0, 0, 0.2907], ["Se", "3a", 0, 0, 0.6261], ["Se", "3a", 0, 0, 0.9478], ["Se", "9b", 0.0005, 0.3363, 0.127]], "relaxed_in": "r²SCAN", "starting_structure": "a calculated one, made by putting other elements into a structure from the Materials Project or the Crystallography Open Database and relaxing it with the learned potential PET-OMat"}, "ground_state": {"method": "r²SCAN", "program": "dft", "energy_above_hull_meV_per_atom": 22, "band_gap_eV": 2.1, "magnetic_order": "none"}, "notes_on_the_results": {"notes": ["The valence bands are as high at a point near k = (0.02, 0.11, 0), to within 0.01 eV.", "The gap with spin–orbit coupling is HSE06's, less the 0.07 eV that the coupling takes from the gap in r²SCAN on this structure."]}, "run_times": {"this_property": ["HSE06 single point with band energies (11 atoms, 50 k-points, bands at 4 k-points): 47 s on 16 vCPUs (AMD EPYC).", "r²SCAN+SOC single point with band energies (11 atoms, 50 k-points, with a search for the band edges over many further k-points): 40 s on 16 vCPUs (AMD EPYC).", "Together these used 23 vCPU-minutes.", "Of these, the runs added for a study of the band edges with spin–orbit coupling (methods run: r²SCAN+SOC) used 11 vCPU-minutes.", "A calculation may also rest on runs that weren't added for it."]}}